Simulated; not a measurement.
{"formula": "GaSbI", "space_group": "C2/m", "property": "refractive index and optical absorption", "method": {"name": "r²SCAN+rVV10 by independent particles, moved to HSE06's gap, without excitons, local fields, phonons or spin–orbit coupling", "program": "dft", "known_error": "In our tests on 54 crystals with direct gaps over 1.2 eV, it missed the refractive index measured below the gap by 3% on average, while Abbe numbers were about a quarter too high, and absorption near the edge was often only half the measured."}, "notes": ["Local fields would lower the index and the absorption most for light polarised perpendicular to its layers. In our tests on four layered semiconductors, that index less the one within the layers was 0.2 to 0.6 too high, so a large birefringence may be half the real one, and a small one many times too small or of the wrong sign. If p, d or f levels of Sb and I form a band edge, spin–orbit coupling mixes them, which can brighten a weak or forbidden transition, though not one that parity forbids, and can shrink the spread between polarisations.", "The onsets share the error of HSE06's gap. In our tests on 31 oxides and halides of Zn, Cd, Ga, In, Ge, Sn or Sb, HSE06's gap was nearly always narrower than the measured one, by 0.55 eV on average.", "Coordinates of k are in the reciprocal axes of the conventional cell."], "caution": "Some of these results are doubtful; see the notes after them.", "values": {"refractive_index_at_long_wavelengths": 2.88, "electronic_permittivity": 8.32, "refractive_index_at_589_nm": 3.52, "refractive_index_at_589_nm_by_polarisation": {"nearly perpendicular to the ab plane": 2.9, "along b": 3.33, "at 5° from a": 4.22}, "birefringence_at_long_wavelengths": 0.416, "birefringence_at_589_nm": 1.317, "abbe_number": null, "onset_of_direct_absorption_at_1_per_μm_eV": 1.47, "onset_above_band_gap_eV": 0.31, "onset_of_direct_absorption_at_10_per_μm_eV": 2.16, "direct_absorption_at_589_nm_per_μm": 7.5, "efficiency_of_an_ideal_solar_cell_0.5_μm_thick_by_direct_absorption_percent": 25.7}, "structure": {"cell": {"a": 15.976, "b": 4.076, "c": 7.279, "beta": 113.95}, "sites": [["Ga", "4i", 0.0832, 0, 0.0724], ["Sb", "4i", 0.1923, 0, 0.8772], ["I", "4i", 0.381, 0, 0.6505]], "relaxed_in": "r²SCAN+rVV10", "starting_structure": "a calculated one from the Alexandria database"}, "ground_state": {"method": "r²SCAN+rVV10", "program": "dft", "energy_above_hull_meV_per_atom": 98, "magnetic_order": "none"}, "notes_on_the_results": {"notes": ["Every transition is moved up by 0.35 eV, which makes the least direct gap 1.22 eV, as in HSE06. The band gap in HSE06 is 1.17 eV, and without phonons nothing is absorbed between the two.", "The transition across r²SCAN+rVV10's least direct gap, at the zone-boundary point k = (0, 0, 0.5), is weak: its Kane energy 2|p|²/m is 0.82 eV, as a mean over polarisations. The first transition at that point whose mean Kane energy is 1 eV or more lies 0.91 eV higher.", "Some polarisation reaches 1 per μm at 1.25 eV, and at 1.94 eV all of them do, a spread of 0.69 eV. The first polarisation lies nearly perpendicular to the bc plane and the last along b, 90° apart.", "Up to 8 eV, the mean ε₂, smoothed by 0.1 eV, has peaks of 8.1 at 3.0 eV and 13 at 4.7 eV.", "Light of 589 nm lies above the direct gap, so the index there is the real part of a complex one, which we haven't tested and which can change fast with the wavelength. The mean index rises by 0.0863 from 656 to 486 nm, for an Abbe number of 29.3, which doesn't count, since the crystal absorbs at or near those wavelengths.", "Sunlight (AM1.5G) offers 41.6 mA/cm² above the band gap of 1.17 eV, of which a film 500 nm thick on a mirror, with no reflection at its front, absorbs 32.3 by direct transitions. With only the radiative loss of a perfect absorber with that gap, a film's efficiency would be 25.7%.", "Spin–orbit coupling, which is left out, narrows the least direct gap by 0.06 eV, and may move the onsets by as much.", "The remaining notes are on the crystal's structure and ground state.", "At its size, the gap in r²SCAN+rVV10 is typically 20 to 40% too narrow, by our tests, and can be under half the real one."]}, "run_times": {"this_property": ["HSE06 single point with band energies (6 atoms, 80 k-points, bands at 6 k-points): 28 s on 16 vCPUs (Intel Xeon).", "r²SCAN+rVV10 single point with independent-particle optics (6 atoms, 160 k-points, 80-point k-mesh for the optics, 83 bands, k·p interpolation between the k-points): 61 s on 4 vCPUs (Intel Xeon).", "r²SCAN+rVV10 single point with independent-particle optics (6 atoms, 160 k-points, 1 k-point for the optics, 11 empty bands): 31 s on 4 vCPUs (Intel Xeon).", "Together these used 14 vCPU-minutes."]}}